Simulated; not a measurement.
{"formula": "La5Fe3In2", "space_group": "I2_13", "property": "magnetic ground state among collinear orders", "method": {"name": "r²SCAN", "program": "dft", "known_error": "On metals of V to Ni other than oxides and halides in our tests, it told rightly whether a magnet has a net moment or is an antiferromagnet in 82 of 96, made strong magnets' net moments 14% too large on average, and gave moments to 13 of 22 that have no magnetic order. Its competing phases and elements may have used any of our builds. Put on one zero, their energies agreed within 0.13 meV per atom in nine of ten, but about one magnetic run in fifty ended in another state."}, "notes": ["The moments are spins alone, and a site's is that within a sphere whose radius is about 0.4 of its atom's shortest bond.", "A label such as La1 counts that element's sites, in the structure's order.", "r²SCAN puts the magnetic metals Cr, Fe and Co too low in energy beside many of their compounds, so one that has been made can seem unstable, most of all where that element is among its competing phases.", "Plain r²SCAN's moments in the antiferromagnetic metals that we tested were about right where the measured ones are large, but 1 to 2 μB too high where those are about 2 μB or less. Plain r²SCAN also gives moments, small or large, to many metals that have no magnetic order."], "caution": "Some of these results are doubtful; see the notes after them.", "structure": {"cell": {"a": 10.239}, "sites": [["La", "8a", 0.1016, 0.1016, 0.1016], ["La", "12b", 0.437, 0, 0.25], ["Fe", "12b", 0.8706, 0, 0.25], ["In", "8a", 0.2946, 0.2946, 0.2946]], "relaxed_in": "r²SCAN", "starting_structure": "a guess, made by putting other elements into a known structure and scaling its cell"}, "values": {"magnetic_order": "antiferromagnetic", "kind_of_order_is_decided_in_this_method": true, "net_moment_μB_per_formula_unit": 0.0, "site_moments_μB": {"La1": [0.31, -0.31, 0.15, -0.15], "La2": {"from": -0.24, "to": 0.24}, "Fe": [2.61, -2.61, 2.53, -2.53, 2.44, -2.44]}, "list_of_orders": [{"order": "the ground state's order (spins opposed in 2/3 of the Fe–Fe pairs at 4.76 Å, 1/3 at 4.85 Å and 1/3 at 5.70 Å)", "energy_meV_per_magnetic_atom": -38}, {"order": "spins opposed in 2/3 of the Fe–Fe pairs at 4.76 Å, 2/3 at 4.85 Å and none at 5.70 Å", "energy_meV_per_magnetic_atom": -32}, {"order": "spins opposed in half of the Fe–Fe pairs at 4.76 Å, half at 4.85 Å and none at 5.70 Å", "energy_meV_per_magnetic_atom": -26}, {"order": "spins opposed in 2/3 of the Fe–Fe pairs at 4.76 Å, 2/3 at 4.85 Å and 1/3 at 5.70 Å", "energy_meV_per_magnetic_atom": -21}, {"order": "parallel spins", "energy_meV_per_magnetic_atom": 0}]}, "ground_state": {"method": "r²SCAN", "program": "dft", "energy_above_hull_meV_per_atom": 284}, "notes_on_the_results": {"notes": ["By their coarse meshes of k-points, the list's energies can be several meV off.", "Spins are opposed in 2/3 of the Fe–Fe pairs at 4.74 Å and in 1/3 at 4.84 Å.", "This is the lowest state found from 13 collinear starts. The list's distances and energies, per Fe, are from rougher runs with fewer k-points, on the structure relaxed from parallel spins. With the two compared states relaxed and with the full k-points, this state lies 48 meV per Fe below parallel spins. The list leaves out further states, from −10.0 up.", "By our own fit to the orders' energies, the Fe–Fe pairs at 4.76 Å favour opposed spins, yet this order has 1/3 of them parallel. So a non-collinear order, which this search leaves out, is likely to be lower.", "In its magnetic order, a distortion strains the crystal by up to 1.0% and shifts atoms by up to 0.05 Å, which is averaged out in the structure that is given."]}}